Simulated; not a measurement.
{"formula": "LaIr4Si2", "space_group": "P4_2/mnm", "property": "relaxed structure and formation energy", "method": {"name": "r²SCAN", "program": "dft", "known_error": "On alloys and other crystals with few anions or none in our tests, it missed measured formation enthalpies by 0.05 eV per atom and volumes by 1.5% on average. Its competing phases and elements may have used any of our builds. Put on one zero, their energies agreed within 0.13 meV per atom in nine of ten, but about one magnetic run in fifty ended in another state."}, "notes": ["A learned potential took the relaxation's first steps, and DFT finished it. No distortion of lower symmetry was looked for, except any that an order of spins or orbitals brings, so the crystal may be unstable against one.", "The values with spin–orbit coupling rest on a further run, with no atom moved. All the others leave it out.", "The hull is built from a list of measured and predicted phases of these elements, in the same method. Most of those were relaxed by a learned potential and then loosely by DFT, which in a few left the potential's cell as it was.", "In our tests the cohesive energies of 22 transition metals missed by 0.4 eV per atom on average, and a compound carries its elements' errors in proportion.", "The states at the Fermi level are averaged over about 0.1 eV.", "The formation energy is relative to double hcp La, fcc Ir and diamond Si.", "Our list of phases has no other structure of this formula, so none was compared."], "values": {"formation_energy_eV_per_atom": -0.803, "energy_above_hull_meV_per_atom": 95, "cohesive_energy_eV_per_atom": 6.77, "band_gap_eV": 0.0, "states_at_fermi_level_per_eV_per_atom": 0.46, "unenhanced_sommerfeld_coefficient_mJ_per_K2_per_mol_of_atoms": 1.08, "density_g_per_cm3": 14.06, "volume_Å3_per_atom": 16.27, "magnetic_order": "none", "formation_energy_with_spin_orbit_eV_per_atom": -0.793, "band_gap_with_spin_orbit_eV": 0.0, "states_at_fermi_level_with_spin_orbit_per_eV_per_atom": 0.43, "dimensions_of_bonding": 3, "is_polar": false, "nearest_neighbours_Å": {"Ir–Si": 2.49, "La–Si": 2.96}, "neighbours": {"La": "6 Si (2 at 2.96 and 4 at 3.14 Å), 12 Ir (8 at 3.29 and 4 at 3.49 Å) and 2 La at 3.85 Å", "Ir": "3 Si (1 at 2.49 and 2 at 2.50 Å), 6 Ir (4 at 2.73, 1 at 2.75 and 1 at 2.86 Å) and 3 La (2 at 3.29 and 1 at 3.49 Å)", "Si": "6 Ir (2 at 2.49 and 4 at 2.50 Å) and 3 La (1 at 2.96 and 2 at 3.14 Å)"}, "shortest_distances_of_other_pairs_Å": {"Si–Si": 3.85}, "lowest_mixture_of_other_formulas": [{"formula": "La5Ir19Si12", "space_group": "P-62m", "share_of_atoms": 0.857, "formation_energy_eV_per_atom": -0.983, "structure_is_by_analogy": true}, {"formula": "LaIr2", "space_group": "Fd-3m", "share_of_atoms": 0.071, "formation_energy_eV_per_atom": -0.781, "structure_is_from": "the Materials Project"}, {"formula": "Ir", "share_of_atoms": 0.071}], "energy_above_that_mixture_meV_per_atom": 95}, "structure": {"cell": {"a": 7.696, "c": 3.846}, "sites": [["La", "2a", 0, 0, 0], ["Ir", "8i", 0.1616, 0.5759, 0], ["Si", "4f", 0.2721, 0.2721, 0]], "relaxed_in": "r²SCAN", "before_relaxation": {"source": "a calculated one from the Alexandria database", "space_group": "P4_2/mnm", "cell": {"a": 7.727, "c": 3.874}, "sites": [["La", "2a", 0, 0, 0], ["Ir", "8i", 0.1619, 0.5766, 0], ["Si", "4f", 0.2722, 0.2722, 0]]}}, "notes_on_the_results": {"notes": ["No lower state came from starting with parallel spins."]}, "run_times": {"relaxation_and_ground_state": ["The learned potential PET-MAD, first guess at the structure, which DFT may not use (14 atoms): 11 s on 4 vCPUs (AMD EPYC).", "r²SCAN single point, 5 runs (14 atoms): from 17 s (400 k-points) to 30 s (160 k-points, spin-polarised, light settings) on 4 vCPUs, summing to 1.9 min.", "r²SCAN relaxation, 2 runs (14 atoms): 13 s (160 k-points, 7 steps) and 16 s (400 k-points, 5 steps) on 16 vCPUs (AMD EPYC).", "r²SCAN single point with band energies (14 atoms, 192 k-points, bands at 118 k-points): 14 s on 16 vCPUs (AMD EPYC).", "r²SCAN single point with density of states (14 atoms, 108 k-points, 864-point k-mesh for the density of states): 9 s on 16 vCPUs (AMD EPYC).", "r²SCAN+SOC single point with density of states (14 atoms, 108 k-points, 864-point k-mesh for the density of states): 25 s on 16 vCPUs (AMD EPYC).", "Together these used 29 vCPU-minutes."]}}